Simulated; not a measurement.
{"formula": "TaNiRhPd", "space_group": "Pmmm", "property": "plasma frequency and Fermi velocity", "method": {"name": "r²SCAN", "program": "The DFT code and BoltzTraP2 26.3.1", "known_error": "In our tests on 28 metals, its plasma frequencies missed the measured ones by 13% in the median and were mostly too high, most of all in the magnets Fe and FeSn, at 1.7 and 2.6 times the measured."}, "notes": ["BoltzTraP2 interpolated the bands from 1458 irreducible k-points. The sums over the Fermi surface are at 300 K, without spin–orbit coupling. The plasma frequency is Drude's, unscreened. All electrons are taken to have one mean free path λ, which isn't calculated. Correlations that make electrons heavier are left out."], "structure": {"cell": {"a": 3.741, "b": 3.761, "c": 3.961}, "sites": [["Ta", "1a", 0, 0, 0], ["Ni", "1d", 0.5, 0, 0.5], ["Rh", "1f", 0.5, 0.5, 0], ["Pd", "1g", 0, 0.5, 0.5]], "relaxed_in": "r²SCAN", "starting_structure": "a calculated one from the Alexandria database"}, "values": {"plasma_frequency_eV": 2.95, "rms_fermi_velocity_1e5_m_per_s": 5.86, "resistivity_times_mean_free_path_1e-16_ohm_m2": 37.7, "lowest_plasma_frequency_eV": 2.81, "highest_plasma_frequency_eV": 3.16, "resistivity_times_mean_free_path_along_best_axis_1e-16_ohm_m2": 34.9, "resistivity_times_mean_free_path_along_worst_axis_1e-16_ohm_m2": 40.0}, "ground_state": {"method": "r²SCAN", "program": "dft", "energy_above_hull_meV_per_atom": 38, "magnetic_order": "none"}, "notes_on_the_results": {"notes": ["The plasma frequency is 3.16 eV along c, 2.85 along b and 2.81 along a, with a root mean square of 2.95. On their own k-mesh, these sums have 0.14 states per eV and atom at the Fermi level.", "The resistivity times λ is 34.9 × 10⁻¹⁶ Ω m² along c, 38.5 along b and 40.0 along a, with a harmonic mean of 37.7."]}, "run_times": {"this_property": ["r²SCAN single point with band energies, 4 runs (4 atoms, 784 k-points): from 10 s (bands at 320 k-points) to 15 s (bands at 588 k-points) on 4 vCPUs (AMD EPYC), summing to 52 s.", "r²SCAN single point with band energies (4 atoms, 784 k-points, bands at 1,458 k-points): 11 s on 16 vCPUs (AMD EPYC).", "BoltzTraP2, band interpolation and Boltzmann transport, 3 runs (4 atoms, 6 bands): from 11 s (225 irreducible k-points) to 21 s (1,458 irreducible k-points) on 4 vCPUs (AMD EPYC), summing to 46 s.", "Together these used 9.5 vCPU-minutes."]}}